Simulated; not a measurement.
{"formula": "La2(C4H4O5)2(C2O4)·2H2O", "space_group": "P2_1/c", "property": "a calculation that gave no result", "of": {"calculation": "the study of doping limits"}, "method": {"name": "the study of doping limits, for the crystal as relaxed in r²SCAN+rVV10", "program": "VASP 6.6.1"}, "notes": ["The remaining notes are on the crystal's structure and ground state.", "The gap in r²SCAN+rVV10 is typically 20 to 30% too narrow, by our tests."], "structure": {"cell": {"a": 6.924, "b": 17.333, "c": 6.827, "beta": 104.97}, "sites": [["La", "4e", 0.2351, 0.0817, 0.4212], ["H", "4e", -0.0012, 0.1904, 0.8073], ["H", "4e", 0.0622, 0.6998, 0.4581], ["H", "4e", 0.2951, 0.7168, 0.0109], ["H", "4e", 0.3613, 0.0982, 0.9194], ["H", "4e", 0.332, 0.6794, 0.2581], ["H", "4e", 0.4795, 0.5499, 0.6558], ["C", "4e", 0.0237, 0.2258, 0.9455], ["C", "4e", 0.0963, 0.5221, 0.4962], ["C", "4e", 0.2449, 0.2232, 0.0528], ["C", "4e", 0.2342, 0.5966, 0.0219], ["C", "4e", 0.2334, 0.6772, 0.1048], ["O", "4e", 0.0328, 0.6964, 0.1002], ["O", "4e", 0.0703, 0.5649, 0.9361], ["O", "4e", 0.083, 0.5703, 0.3577], ["O", "4e", 0.2519, 0.506, 0.6318], ["O", "4e", 0.309, 0.1588, 0.1301], ["O", "4e", 0.3471, 0.2173, 0.555], ["O", "4e", 0.3862, 0.0731, 0.8007], ["O", "4e", 0.3986, 0.5628, 0.0399]], "relaxed_in": "r²SCAN+rVV10", "starting_structure": "a measured one from the Crystallography Open Database"}, "ground_state": {"method": "r²SCAN+rVV10", "program": "our DFT code", "energy_above_hull_meV_per_atom": 126, "magnetic_order": "none"}, "notes_on_the_results": {"notes": ["It was stopped before it finished."]}, "run_times": {"this_calculation": ["Our DFT code, r²SCAN single point, 2 runs (80 atoms): 10 s (12 k-points) and 21 s (60 k-points) on 16 vCPUs (AMD EPYC).", "Our DFT code, r²SCAN single point with band energies, 3 runs (80 atoms): from 16 s (12 k-points, bands at 12 k-points) to 27 s (12 k-points, bands at 42 k-points) on 16 vCPUs (AMD EPYC), summing to 61 s.", "Our DFT code, HSE06 single point with band energies (80 atoms, 10 k-points, bands at 1 k-point): 4.2 min on 32 vCPUs (AMD EPYC).", "Our DFT code, r²SCAN DFPT Γ-point phonons, permittivity and Born charges with their ground state (80 atoms, 12 k-points, further k-points of its own for the field's response): 5.2 min on 16 vCPUs (AMD EPYC).", "Our DFT code, r²SCAN DFPT permittivity and Born charges with their ground state (80 atoms, 12 k-points, further k-points of its own for the field's response): 36 s on 16 vCPUs (AMD EPYC).", "Our DFT code, RPA@r²SCAN dielectric matrix at one q-point with its ground state (80 atoms, 2 k-points, 3,302 empty bands, 100 eV screening cutoff): 7.7 min on 16 vCPUs (Intel Xeon).", "pydefect, finite-size charge corrections, 146 runs: 3 to 5 s each on 4 vCPUs, summing to 8.3 min.", "Our DFT code, DD-RSH-CAM's screened stand-in single point with band energies (80 atoms, 10 k-points, bands at 1 k-point): 4.9 min on 32 vCPUs (Intel Xeon).", "Our DFT code, DD-RSH-CAM single point (80 atoms, 10 k-points): 2.4 min on 32 vCPUs (AMD EPYC)."]}}